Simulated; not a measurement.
{"formula": "CaLa5Mg6", "space_group": "Cmmm", "property": "magnetic ground state among collinear orders", "method": {"name": "r²SCAN", "program": "dft", "known_error": "On metals with no moment on V to Ni or in an f shell in our tests, it told rightly whether a magnet has a net moment or is an antiferromagnet in 4 of 7, gave moments to 7 of 18 that have no magnetic order, and made weak magnets' moments several times too large. Its competing phases and elements may have used any of our builds. Put on one zero, their energies agreed within 0.13 meV per atom in nine of ten, but about one magnetic run in fifty ended in another state."}, "notes": ["The moments are spins alone, and a site's is that within a sphere whose radius is about 0.4 of its atom's shortest bond.", "A label such as La1 counts that element's sites, in the structure's order."], "caution": "Some of these results are doubtful; see the notes after them.", "structure": {"cell": {"a": 5.621, "b": 16.846, "c": 8.006}, "sites": [["Ca", "2a", 0, 0, 0], ["La", "2d", 0, 0, 0.5], ["La", "4i", 0, 0.3341, 0], ["La", "4j", 0, 0.3297, 0.5], ["Mg", "4l", 0, 0.5, 0.2513], ["Mg", "8n", 0, 0.1654, 0.2473]], "relaxed_in": "r²SCAN", "starting_structure": "a calculated one from the Alexandria database"}, "values": {"magnetic_order": "ferrimagnetic", "kind_of_order_is_decided_in_this_method": false, "net_moment_μB_per_formula_unit": 0.38, "magnetisation_T": 0.012, "site_moments_μB": {"La1": 0.16, "La2": -0.08, "La3": 0.08}, "spin_polarisation_at_fermi_level_percent": -3, "list_of_orders": [{"order": "parallel spins", "energy_meV_per_magnetic_atom": 0}, {"order": "no moments", "energy_meV_per_magnetic_atom": 5.7}]}, "ground_state": {"method": "r²SCAN", "program": "dft", "energy_above_hull_meV_per_atom": 10}, "notes_on_the_results": {"notes": ["By their coarse meshes of k-points, the list's energies can be several meV off.", "The polarisation is averaged over about 0.1 eV, and is negative since it favours the minority spin.", "The magnetic order is undecided, since a rougher run with opposed spins, which are slight within the atomic spheres, ended near or below parallel spins and wasn't followed up. The values are for the lowest of the other states. Spins are parallel out to 5.59 Å, and opposed in all of the La1–La2 pairs at 5.63 Å and in all at 6.91 Å. DFT often gives a metal weak moments that the real one lacks, so this one's may not be real.", "No state is clearly lower than this one, of those found from seven collinear starts. The list's distances and energies, per magnetic atom, are from rougher runs with fewer k-points, on the structure relaxed from parallel spins. With the full k-points, and relaxed only where that promised a gain, the best other state whose large spins aren't parallel lies 5.3 meV per magnetic atom higher. One rougher run, whose opposed spins are slight within the atomic spheres, ended 2.0 meV per magnetic atom above parallel spins, and isn't counted among the other states. So parallel spins may lead by less or not at all. The atoms that count as magnetic here are 3/5 of the La."]}}